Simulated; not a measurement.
{"formula": "SrRhGeSi2", "space_group": "I4mm", "property": "relaxed structure and formation energy", "method": {"name": "r²SCAN", "program": "dft", "known_error": "On alloys and other crystals with few anions or none in our tests, it missed measured formation enthalpies by 0.05 eV per atom and volumes by 1.5% on average. Its competing phases and elements may have used any of our builds. Put on one zero, their energies agreed within 0.13 meV per atom in nine of ten, but about one magnetic run in fifty ended in another state."}, "notes": ["A learned potential took the relaxation's first steps, and DFT finished it. No distortion of lower symmetry was looked for, except any that an order of spins or orbitals brings, so the crystal may be unstable against one.", "The hull is built from a list of measured and predicted phases of these elements, in the same method. Most of those were relaxed by a learned potential and then loosely by DFT, which in a few left the potential's cell as it was.", "In our tests the cohesive energies of 22 transition metals missed by 0.4 eV per atom on average, and a compound carries its elements' errors in proportion.", "The states at the Fermi level are averaged over about 0.1 eV.", "The formation energy is relative to fcc Sr (ferromagnetic in r²SCAN, unlike the real metal; the moments lower that metal by about 8 meV per Sr atom), fcc Rh, diamond Ge and diamond Si.", "Our list of phases has no other structure of this formula, so none was compared."], "values": {"formation_energy_eV_per_atom": -0.62, "energy_above_hull_meV_per_atom": 43, "cohesive_energy_eV_per_atom": 4.71, "band_gap_eV": 0.0, "states_at_fermi_level_per_eV_per_atom": 0.35, "unenhanced_sommerfeld_coefficient_mJ_per_K2_per_mol_of_atoms": 0.84, "density_g_per_cm3": 5.66, "volume_Å3_per_atom": 18.75, "magnetic_order": "none", "dimensions_of_bonding": 3, "is_polar": true, "nearest_neighbours_Å": {"Rh–Si": 2.38, "Rh–Ge": 2.51, "Sr–Ge": 3.17}, "neighbours": {"Sr": "4 Ge at 3.17 Å, 8 Si (4 at 3.30 and 4 at 3.37 Å) and 4 Rh at 3.42 Å", "Rh": "4 Si at 2.38 Å, 1 Ge at 2.51 Å and 4 Sr at 3.42 Å", "Ge": "1 Rh at 2.51 Å, 4 Si at 2.65 Å and 4 Sr at 3.17 Å", "Si": "2 Rh at 2.38 Å (129° apart), 2 Ge at 2.65 Å, 4 Si at 3.03 Å and 4 Sr (2 at 3.30 and 2 at 3.37 Å)"}, "lowest_mixture_of_other_formulas": [{"formula": "SrRh2Si2", "space_group": "I4/mmm", "share_of_atoms": 0.5, "formation_energy_eV_per_atom": -0.983, "structure_is_by_analogy": true}, {"formula": "SrGe2", "space_group": "P-3m1", "share_of_atoms": 0.3, "formation_energy_eV_per_atom": -0.572, "structure_is_from": "the Materials Project"}, {"formula": "Si", "share_of_atoms": 0.2}], "energy_above_that_mixture_meV_per_atom": 43}, "structure": {"cell": {"a": 4.288, "c": 10.198}, "sites": [["Sr", "2a", 0, 0, 0], ["Rh", "2a", 0, 0, 0.3458], ["Ge", "2a", 0, 0, 0.5924], ["Si", "4b", 0, 0.5, 0.2454]], "relaxed_in": "r²SCAN", "before_relaxation": {"source": "a calculated one from the Open Quantum Materials Database", "space_group": "I4mm", "cell": {"a": 4.32, "c": 10.228}, "sites": [["Sr", "2a", 0, 0, 0], ["Rh", "2a", 0, 0, 0.3469], ["Ge", "2a", 0, 0, 0.5936], ["Si", "4b", 0, 0.5, 0.2455]]}}, "notes_on_the_results": {"notes": ["No lower state came from starting with parallel or opposed spins."]}, "run_times": {"relaxation_and_ground_state": ["The learned potential PET-MAD, first guess at the structure, which DFT may not use (5 atoms): 17 s on 4 vCPUs (Intel Xeon).", "r²SCAN single point, 10 runs: from 7 s (5 atoms, 128 k-points, spin-polarised) to 20 s (10 atoms, 216 k-points, spin-polarised, light settings) on 4 vCPUs (AMD EPYC), summing to 1.8 min.", "r²SCAN single point (10 atoms, 256 k-points, spin-polarised, light settings): 10 s on 16 vCPUs (AMD EPYC).", "r²SCAN relaxation (5 atoms, 400 k-points, 4 steps): 14 s on 4 vCPUs (AMD EPYC).", "r²SCAN single point with band energies (5 atoms, 512 k-points, bands at 199 k-points): 17 s on 4 vCPUs (AMD EPYC).", "Together these used 13 vCPU-minutes."]}}